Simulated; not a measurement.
{"formula": "SrSc4Ag5", "space_group": "P4/mmm", "property": "orbital make-up of the electronic states", "method": {"name": "r²SCAN, with Löwdin's projections of the states", "program": "our DFT code", "known_error": "In our tests on 61 crystals, our DFT code and VASP agreed within 0.05 eV on a centre and 1 point on a share nine times in ten, but another choice of orbitals often changes a share by 10 to 60% of itself, and typically moves a centre by 0.1 eV, or by 0.3 for an early metal's d and 0.7 for a metal's p."}, "notes": ["Our DFT code projects the states on free atoms' orbitals, made orthogonal by Löwdin's method, and our own script averages over energy, so counts and shares are approximate.", "A shell's centre is the mean energy of the middle 80% of its filled states, over all its element's atoms, and its marks are the means around their 10% and 90% points. Its count includes its share of the bonds, so a formally empty shell has one too.", "Energies are from the Fermi level, and states are counted down to −12 eV, or −17 for Sc 3d. A shell may have gaps between its marks, so its centre is a mean and needn't be a level. Weight in a distant band can pull a mark far out, and the centre too.", "Densities of states are of both spins, and are converged to about 5%, except beside narrow peaks and in dips. Those at the Fermi level are averaged over about 0.1 eV, so beside a steep edge they take in its tail.", "The rest of the states lies in shells that aren't named, such as most elements' outer s, or in no orbital, as between the atoms. Most metals' empty p shells aren't projected on, so their neighbours' counts and shares take in part of that weight.", "The empty d shell of Sr is projected on for the shares, and not for the counts.", "The d shells of Sr and Sc are wide enough to take in part of the neighbours' states, so their weight in the filled states and at the Fermi level can be too high."], "structure": {"cell": {"a": 3.488, "c": 17.637}, "sites": [["Sr", "1a", 0, 0, 0], ["Sc", "2g", 0, 0, 0.2156], ["Sc", "2g", 0, 0, 0.4052], ["Ag", "1d", 0.5, 0.5, 0.5], ["Ag", "2h", 0.5, 0.5, 0.1302], ["Ag", "2h", 0.5, 0.5, 0.3106]], "relaxed_in": "r²SCAN", "starting_structure": "a calculated one from the Alexandria database"}, "values": {"filled_shells": {"Sc 3d": {"electrons_per_atom": 1.9, "centre_eV": -1.71, "lower_mark_eV": -5.4, "upper_mark_eV": -0.2}, "Ag 4d": {"electrons_per_atom": 9.8, "centre_eV": -5.27, "lower_mark_eV": -5.7, "upper_mark_eV": -4.7}}, "states_at_the_fermi_level_per_eV_per_atom": 0.68, "mean_states_per_eV_per_atom_in_ranges_from_the_fermi_level": {"−1.5 to 0 eV": 0.54, "−0.3 to 0 eV": 0.71, "0 to 0.3 eV": 0.73, "0 to 1.5 eV": 1.03}, "shares_at_the_fermi_level_percent": {"Sc 3d": 55, "Sr 4d": 10, "Ag 4d": 4, "the rest": 30}, "states_at_the_fermi_level_per_eV_per_atom_of_its_element": {"Sr 4d": 0.7, "Sc 3d": 0.95, "Ag 4d": 0.057}}, "ground_state": {"method": "r²SCAN", "program": "our DFT code", "energy_above_hull_meV_per_atom": 36, "magnetic_order": "none"}, "notes_on_the_results": {"notes": ["Within 1.5 eV of the Fermi level the density of states, per eV and atom and averaged over about 0.1 eV, is highest (1.59) at +0.55 eV. It stays above half of that from +0.23 to +0.78 eV. Within 1.5 eV of the Fermi level it is lowest (0.26) at −1.35 eV."]}, "run_times": {"this_property": ["Our DFT code, r²SCAN single point with density of states, 2 runs (10 atoms, 300 k-points, 1,444-point k-mesh for the density of states): 28 to 42 s each on 16 vCPUs (Intel Xeon).", "Of these, the runs added for the analysis of the shells (methods run: r²SCAN) used 11 vCPU-minutes.", "Of these, the runs added for the analysis of the Fermi level (methods run: r²SCAN) used 7.5 vCPU-minutes.", "A calculation may also rest on runs that weren't added for it."]}}